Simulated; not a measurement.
{"formula": "CdSe2O5", "space_group": "C2/c", "property": "phonon spectrum", "method": {"name": "harmonic phonons by finite displacements in r²SCAN", "program": "Our DFT code for the forces and phonopy 4.13 for the interpolation, with our own scripts for the force constants and sums", "known_error": "In our tests of r²SCAN, 11 of 136 crystals with a measured structure had an imaginary mode, and in 7 crystals whose lowest mode was at 20i to 73i cm⁻¹, VASP's lay within 9 cm⁻¹ of it."}, "notes": ["The force constants are from frozen waves at 6 distinct wavevectors, on a superlattice that is at least 12 Å across.", "The LO–TO splitting is from Born charges and ε∞ found by perturbation theory in our DFT code with r²SCAN.", "The optical frequencies at Γ are without the shift of the longitudinal modes.", "The zone's boundary is listed only where a wave doubles the cell.", "The dispersion's lines are in the reciprocal axes of the conventional cell, and run from Γ up to the wave that doubles the primitive cell. A point with * is interpolated, which is least sure for the lowest branches, and can make a real mode imaginary. At ζ = 0 the longitudinal modes have their shift for that direction.", "A negative frequency is an imaginary one.", "Wavevectors q are in the reciprocal axes of the conventional cell. After ≡ comes the shortest equivalent one.", "The remaining notes are on the crystal's structure and ground state.", "The gap in r²SCAN is typically 20 to 30% too narrow, by our tests."], "caution": "Some of these results are doubtful; see the notes after them.", "structure": {"cell": {"a": 8.116, "b": 11.36, "c": 6.063, "beta": 119.63}, "sites": [["Cd", "4e", 0, 0.0869, 0.25], ["Se", "8f", 0.1449, 0.3576, 0.1197], ["O", "4e", 0, 0.4149, 0.25], ["O", "8f", 0.1596, 0.0657, 0.6826], ["O", "8f", 0.2002, 0.2212, 0.2302]], "relaxed_in": "r²SCAN", "starting_structure": "a measured one from the Crystallography Open Database"}, "values": {"has_imaginary_modes": true, "most_imaginary_frequency_cm-1": -33, "most_imaginary_at": "q = (1, 0, 0) ≡ (0, 1, 0)", "highest_frequency_cm-1": 912, "optical_frequencies_at_gamma_cm-1": [-24, 38, 58, 74, 74, 75, 80, 100, 101, 107, 122, 126, 141, 172, 182, 189, 192, 209, 218, 224, 226, 237, 262, 268, 282, 327, 346, 370, 380, 417, 422, 425, 429, 446, 472, 524, 557, 761, 766, 793, 794, 846, 846, 868, 874], "highest_longitudinal_frequency_at_gamma_cm-1": 912, "frequencies_at_zone_boundary_cm-1": {"q = (1, 0, 0) ≡ (0, 1, 0)": [-33, 24, 46, 46, 68, 68, 83, 92, 97, 102, 105, 115, 127, 134, 136, 139, 142, 147, 181, 184, 200, 218, 223, 229, 237, 248, 255, 295, 332, 335, 360, 384, 419, 432, 442, 445, 454, 457, 533, 571, 756, 761, 790, 846, 850, 853, 855, 912], "q = (1, 0, 1/2)": [12, 12, 41, 41, 65, 65, 96, 96, 102, 102, 109, 109, 118, 118, 136, 136, 156, 156, 186, 186, 210, 210, 222, 222, 243, 243, 282, 282, 331, 331, 378, 378, 417, 417, 447, 447, 452, 452, 562, 562, 751, 751, 814, 814, 851, 851, 875, 875], "q = (1/2, 1/2, 1/2)": [19, 28, 49, 52, 58, 77, 83, 85, 92, 95, 107, 112, 116, 121, 126, 134, 163, 171, 185, 192, 201, 208, 224, 231, 244, 255, 261, 275, 339, 357, 373, 374, 417, 421, 436, 441, 453, 463, 551, 593, 758, 773, 798, 806, 852, 860, 863, 869], "q = (0, 0, 1/2)": [29, 29, 41, 41, 53, 53, 61, 61, 75, 75, 103, 103, 121, 121, 139, 139, 163, 163, 210, 210, 217, 217, 223, 223, 240, 240, 281, 281, 339, 339, 377, 377, 420, 420, 447, 447, 452, 452, 547, 547, 770, 770, 795, 795, 853, 853, 867, 867], "q = (1/2, 1/2, 0)": [31, 42, 45, 53, 53, 76, 80, 85, 90, 94, 103, 112, 118, 126, 129, 141, 143, 164, 190, 192, 205, 214, 217, 227, 245, 254, 267, 276, 340, 355, 370, 375, 419, 420, 436, 442, 456, 459, 549, 589, 760, 775, 792, 818, 847, 857, 880, 881]}, "dispersion_cm-1": {"(ζ, 0, 0)": {"ζ = 0": [0, 0, 0, 30, 38, 58, 74, 75, 75, 80, 100, 101, 107, 122, 126, 141, 182, 185, 189, 192, 209, 218, 224, 226, 239, 262, 268, 282, 345, 346, 370, 380, 417, 422, 427, 429, 446, 472, 557, 626, 761, 793, 794, 809, 846, 856, 868, 874], "ζ = 1/2*": [31, 37, 51, 60, 63, 73, 80, 85, 85, 93, 101, 109, 115, 118, 131, 134, 153, 166, 188, 199, 207, 209, 216, 226, 244, 256, 263, 278, 343, 352, 370, 375, 420, 420, 436, 443, 453, 461, 547, 600, 754, 772, 797, 824, 847, 860, 863, 890], "ζ = 1": [-33, 24, 46, 46, 68, 68, 83, 92, 97, 102, 105, 115, 127, 134, 136, 139, 142, 147, 181, 184, 200, 218, 223, 229, 237, 248, 255, 295, 332, 335, 360, 384, 419, 432, 442, 445, 454, 457, 533, 571, 756, 761, 790, 846, 850, 853, 855, 912]}, "(0, ζ, 0)": {"ζ = 0": [-24, 0, 0, 0, 38, 58, 74, 75, 75, 80, 100, 107, 119, 122, 126, 141, 172, 182, 189, 192, 218, 224, 226, 229, 237, 262, 268, 286, 327, 346, 370, 380, 422, 425, 429, 429, 446, 474, 524, 557, 766, 793, 794, 812, 846, 846, 874, 912], "ζ = 1/2*": [-27, 13, 37, 48, 58, 59, 70, 81, 83, 93, 101, 108, 116, 126, 127, 142, 163, 176, 181, 188, 215, 215, 228, 229, 234, 256, 259, 292, 328, 341, 364, 382, 420, 431, 433, 438, 447, 469, 530, 562, 760, 779, 790, 828, 845, 853, 868, 912], "ζ = 1": [-33, 24, 46, 46, 68, 68, 83, 92, 97, 102, 105, 115, 127, 134, 136, 139, 142, 147, 181, 184, 200, 218, 223, 229, 237, 248, 255, 295, 332, 335, 360, 384, 419, 432, 442, 445, 454, 457, 533, 571, 756, 761, 790, 846, 850, 853, 855, 912]}, "(0, 0, ζ)": {"ζ = 0": [0, 0, 0, 7, 38, 58, 74, 75, 75, 80, 100, 101, 122, 123, 126, 141, 179, 182, 189, 192, 209, 218, 224, 226, 238, 262, 268, 282, 335, 346, 370, 380, 417, 422, 429, 446, 458, 472, 524, 557, 761, 784, 793, 794, 846, 857, 868, 874], "ζ = 1/4*": [-20, 27, 27, 41, 44, 59, 66, 66, 72, 96, 98, 108, 108, 126, 128, 140, 167, 172, 197, 208, 211, 219, 221, 228, 237, 251, 271, 285, 336, 343, 372, 379, 417, 423, 433, 447, 456, 465, 533, 556, 762, 780, 794, 795, 848, 857, 868, 871], "ζ = 1/2": [29, 29, 41, 41, 53, 53, 61, 61, 75, 75, 103, 103, 121, 121, 139, 139, 163, 163, 210, 210, 217, 217, 223, 223, 240, 240, 281, 281, 339, 339, 377, 377, 420, 420, 447, 447, 452, 452, 547, 547, 770, 770, 795, 795, 853, 853, 867, 867]}}, "density_of_states": {"bin_width_cm-1": 50, "percent_of_modes": [6, 14, 12, 8, 12, 5, 3, 5, 9, 3, 1, 3, 0, 0, 0, 6, 4, 7, 0], "percent_imaginary": 1.0}, "mean_frequency_cm-1": null, "zero_point_energy_meV_per_atom": null, "vibrational_entropy_J_per_K_mol_atoms": null, "isochoric_heat_capacity_J_per_K_mol_atoms": null}, "ground_state": {"method": "r²SCAN", "program": "our DFT code", "energy_above_hull_meV_per_atom": 0, "magnetic_order": "none"}, "notes_on_the_results": {"notes": ["There are imaginary modes at 2 of the 6 wavevectors that were calculated. The lowest calculated mode is 33i cm⁻¹ at the zone-boundary point q = (1, 0, 0) ≡ (0, 1, 0). It has 61% of its kinetic energy on O and 30% on Cd. O moves furthest. So the crystal would distort at 0 K, unless zero-point motion prevents it. Heat can make such a structure stable, which harmonic phonons can't show.", "The sums over the modes don't count as values, since they need every mode to be real. With every imaginary mode, which is 1.0% of all, taken as a real one of the same size, the sums over the zone give a mean frequency of 328 cm⁻¹, a zero-point energy of 61.0 meV per atom, and at 298 K an entropy of 26.6 and a heat capacity of 19.5 J/(K·mol of atoms). The lowest gap in the spectrum runs from 295 to 327 cm⁻¹."]}, "run_times": {"this_property": ["Our DFT code, r²SCAN single point, 27 runs (16 atoms, 48 k-points): 16 to 27 s each on 4 vCPUs (AMD EPYC), summing to 11 min.", "Our DFT code, r²SCAN single point, 85 runs (32 atoms, 24 k-points): 12 to 20 s each on 16 vCPUs (AMD EPYC), summing to 21 min.", "Our DFT code, r²SCAN DFPT permittivity and Born charges with their ground state (16 atoms, 45 k-points, further k-points of its own for the field's response): 16 s on 16 vCPUs (AMD EPYC).", "phonopy, phonon spectrum and thermal properties from given force constants (16 atoms): 5 s on 4 vCPUs (AMD EPYC).", "phonopy, phonon density of states from given force constants (16 atoms): 2 s on 4 vCPUs (AMD EPYC).", "phonopy, phonon dispersion from given force constants (16 atoms): 1 s on 4 vCPUs (AMD EPYC).", "Together these used 6.4 vCPU-hours."]}}